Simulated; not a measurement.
{"formula": "MgHgS2", "space_group": "R3m", "property": "pair of antisites", "of": {"defect": "Hg and Mg on each other's sites", "charge": 0}, "method": {"name": "r²SCAN supercell, relaxed in a fixed cell", "program": "dft", "known_error": "It wasn't checked against measurement; in our tests larger cells changed it by up to 0.52 eV, and may change it by more where the two atoms aren't neighbours or leave their sites."}, "notes": ["Two nearby atoms of unlike elements, from among Hg and Mg, were exchanged in a supercell of 64 atoms that repeats every 11.6 Å, and all atoms were relaxed in the fixed cell.", "Only the neutral defect was calculated, though in a crystal with a gap a charged one may cost less.", "The values leave out spin–orbit coupling."], "caution": "Some of these results are doubtful; see the notes after them.", "values": {"energy_to_exchange_two_nearby_atoms_eV": -0.05}, "structure": {"cell": {"a": 4.107, "c": 19.958}, "sites": [["Mg", "3a", 0, 0, 0], ["Hg", "3a", 0, 0, 0.4967], ["S", "3a", 0, 0, 0.3685], ["S", "3a", 0, 0, 0.8772]], "relaxed_in": "r²SCAN", "starting_structure": "a calculated one from the Alexandria database"}, "ground_state": {"method": "r²SCAN", "program": "dft", "energy_above_hull_meV_per_atom": 40, "magnetic_order": "none"}, "notes_on_the_results": {"notes": ["The cheapest pair is Hg–Mg (4.03 Å), whose exchange takes −0.05 eV. Since that is below zero, the crystal is lower with some atoms exchanged than in this order.", "The mean distance to the atoms that were nearest to each site goes from 2.55 to 2.44 Å with Mg on Hg's site (4 S) and from 2.47 to 2.58 Å with Hg on Mg's site (4 S).", "The crystal's gap in r²SCAN is 1.13 eV, and the swap leaves no level deep in it, and no free electrons or holes.", "A learned potential (PET-OMat) gave DFT its first guesses, and found no other low minimum by pushing the atoms around this pair, leaving aside any in which it goes back. Also relaxed: Hg–Mg (4.14 Å), 0.01 eV higher.", "The remaining notes are on the crystal's structure and ground state.", "Another structure of this formula, one from Alexandria in space group Pna2_1, lies 5 meV per atom below the crystal.", "Without spin–orbit coupling, a narrow gap in r²SCAN of a compound of Sb, Te, Hg or Tl can be too wide as well as too narrow."]}, "run_times": {"this_property": ["The learned potential PET-OMat, relaxations of a supercell with an antisite pair (64 atoms, 2 defect positions): 29 s on 16 vCPUs (AMD EPYC).", "r²SCAN relaxation in a fixed cell, 3 runs (64 atoms, 4 k-points, 4 steps): 17 to 25 s each on 16 vCPUs (AMD EPYC), summing to 61 s.", "r²SCAN single point, 6 runs (64 atoms): from 20 s (4 k-points, spin-polarised) to 54 s (3×3×3 k-mesh) on 16 vCPUs (AMD EPYC), summing to 3.3 min.", "r²SCAN single point (4 atoms, 432 k-points): 12 s on 4 vCPUs (AMD EPYC).", "Together these used 78 vCPU-minutes.", "Its runs, timed or not, include those on the perfect crystal."]}}